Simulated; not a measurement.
{"formula": "SrAgCl4", "space_group": "Pmmn", "property": "band gap", "method": {"name": "HSE06, without phonons or spin–orbit coupling", "program": "dft", "known_error": "In our tests HSE06 closed several narrow gaps, of up to 0.3 eV, and an optical one of 0.75 eV. A zero can also be false where the real crystal has a lower symmetry."}, "notes": ["The calculation keeps the crystal's symmetry, so it could miss a gap that needs orbitals or charges to order, or atoms to pair."], "caution": "The crystal's structure or ground state is in some doubt; see the notes after the results.", "structure": {"origin_choice": 2, "cell": {"a": 4.806, "b": 8.638, "c": 7.419}, "sites": [["Ag", "2a", 0.25, 0.25, 0.0621], ["Sr", "2b", 0.25, 0.75, 0.5108], ["Cl", "2a", 0.25, 0.25, 0.7395], ["Cl", "2b", 0.25, 0.75, 0.9306], ["Cl", "4e", 0.25, 0.0587, 0.3355]], "relaxed_in": "r²SCAN+rVV10", "starting_structure": "a calculated one from the Alexandria database"}, "values": {"band_gap_eV": 0.0}, "ground_state": {"method": "r²SCAN+rVV10", "program": "dft", "energy_above_hull_meV_per_atom": 46, "band_gap_eV": 0.0, "magnetic_order": "none"}, "notes_on_the_results": {"notes": ["The remaining notes are on the crystal's structure and ground state.", "By the formula's charges, there are holes on its Ag or its anions, which r²SCAN+rVV10 may spread too far. So the real crystal may have moments or a gap, as most other salts with such holes do in our calculations."]}, "run_times": {"this_property": ["HSE06 single point with band energies (12 atoms, 54 k-points, bands at 7 k-points): 34 s on 16 vCPUs (Intel Xeon).", "HSE06 single point (12 atoms, 54 k-points): 25 s on 16 vCPUs (Intel Xeon).", "Together these used 16 vCPU-minutes."]}}